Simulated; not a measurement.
{"material": "amorphous Sb₂₀Ga₇Te₅₇.₇Se₁₅.₃", "family": "chalcogenide glasses", "design": {"Ge": 0, "As": 0, "Sb": 20, "Si": 0, "Ga": 7, "chalcogens": {"Te": 79, "Se": 21}}, "nominal_atomic_percent": {"Sb": 20, "Ga": 7, "Te": 57.67, "Se": 15.33}, "method": "One small cell of this glass, which a learned potential quenched from the melt. r²SCAN-D3 in the DFT code relaxed the atoms without spin, in a cell whose volume the potential had set, and HSE06 was run on the result. A gap lies between a cell's highest filled and lowest empty levels at Γ. The gap without tail states leaves about four orbitals per hundred atoms out of each band. The formation energy is from the elements' crystals, with no correction. The quench is many orders of magnitude faster than any real melt's, and the glass has no hydrogen or pores, so a deposited film may be denser or lighter. This composition may crystallise or unmix when it is really melted. In tests r²SCAN-D3 lowered the potential's resting cells by 20 to 75 meV/atom, so the potential's structures are approximate. No glass with Sb and without Ge was compared with measurements. In such selenides this potential has given Sb four Se at 2.72 Å, where measured Ge–Ga–Sb–Se glasses have three at 2.58 Å, so this network may be its artefact.", "check_against_measurements": "None of these values has been checked against measurements.", "atoms_in_the_cell": {"Ga": 5, "Sb": 17, "Se": 13, "Te": 48}, "shows_crystalline_order": false, "formation_energy_ev_per_atom": -0.063, "r2scan_gap_ev": 0.44, "r2scan_gap_without_tail_states_ev": 0.928, "hse06_gap_ev": 0.627, "hse06_gap_without_tail_states_ev": 1.215, "relaxation": {"converged": true, "steps": 27, "energy_change_ev": -2.704, "largest_force_left_ev_per_angstrom": 0.046}, "structure_from_the_learned_potential": {"cubic_cell_side_angstrom": 14.052, "positions_angstrom": {"Ga": [[9.242, 12.682, 9.185], [2.675, 7.601, 9.638], [8.506, 10.61, 12.054], [3.644, 9.21, 12.836], [6.603, 7.903, 10.259]], "Sb": [[12.557, 0.724, 11.123], [5.762, 2.594, 1.426], [12.964, 13.862, 2.543], [9.911, 3.883, 13.487], [6.227, 0.176, 10.678], [6.384, 4.681, 4.611], [7.826, 0.909, 6.744], [9.304, 8.967, 6.57], [3.78, 1.119, 7.718], [12.45, 11.674, 6.601], [0.264, 11.631, 13.51], [3.589, 12.082, 1.954], [11.97, 5.715, 10.891], [8.91, 13.908, 13.77], [3.934, 5.111, 7.679], [9.521, 11.543, 3.487], [2.26, 4.057, 4.292]], "Se": [[2.136, 3.141, 7.655], [10.662, 10.853, 8.381], [1.773, 7.729, 13.078], [2.411, 7.241, 7.3], [0.075, 9.889, 7.832], [9.659, 0.879, 8.554], [2.902, 11.507, 13.151], [7.234, 4.778, 2.195], [0.753, 13.884, 0.649], [13.999, 12.607, 11.091], [10.377, 3.648, 10.948], [10.062, 12.402, 11.477], [8.66, 9.043, 10.312]], "Te": [[6.296, 5.845, 11.833], [13.052, 7.122, 0.761], [1.636, 3.7, 1.531], [0.519, 12.032, 4.103], [8.523, 6.554, 13.391], [7.757, 0.114, 2.475], [6.36, 12.042, 12.652], [11.845, 8.827, 12.91], [3.435, 0.315, 10.423], [10.825, 6.272, 2.277], [6.683, 7.0, 7.74], [13.696, 4.519, 12.818], [6.684, 12.268, 8.699], [0.121, 5.942, 4.789], [0.088, 9.668, 2.524], [6.266, 11.001, 1.59], [11.43, 1.301, 14.018], [12.236, 4.299, 3.688], [7.477, 11.097, 5.676], [13.531, 0.147, 8.216], [9.105, 3.164, 5.462], [4.129, 0.445, 0.289], [0.942, 1.192, 4.594], [13.204, 4.879, 8.535], [6.165, 2.598, 8.405], [5.94, 8.929, 4.432], [12.906, 1.992, 6.183], [2.788, 9.152, 2.44], [3.896, 4.483, 0.242], [9.442, 9.452, 0.277], [9.783, 2.087, 2.889], [3.469, 5.226, 10.492], [11.225, 11.937, 1.095], [1.976, 11.508, 8.142], [10.709, 13.564, 5.028], [4.906, 2.173, 4.342], [5.558, 8.529, 0.446], [8.715, 5.108, 8.169], [7.493, 2.388, 12.988], [0.762, 2.427, 11.399], [3.547, 10.436, 6.065], [4.3, 12.77, 4.793], [0.533, 8.375, 10.938], [11.059, 6.355, 7.296], [4.066, 6.34, 4.027], [4.466, 9.473, 10.279], [8.283, 7.424, 4.122], [11.383, 9.557, 4.69]]}}, "structure_relaxed_by_dft": {"cubic_cell_side_angstrom": 14.052, "positions_angstrom": {"Ga": [[9.271, 12.869, 9.276], [2.57, 7.557, 9.538], [8.287, 10.603, 11.931], [3.596, 9.169, 12.715], [6.456, 7.875, 10.106]], "Sb": [[12.613, 0.751, 11.113], [6.061, 2.388, 1.541], [12.888, 13.609, 2.631], [10.253, 3.586, 13.589], [5.855, 0.325, 10.891], [6.643, 5.161, 4.296], [7.778, 1.12, 7.005], [9.229, 9.151, 6.824], [3.801, 1.088, 7.721], [12.394, 11.744, 6.518], [0.338, 11.464, 13.519], [3.427, 12.18, 1.997], [12.09, 5.834, 10.804], [9.016, 13.661, 13.883], [3.883, 5.028, 7.661], [9.472, 11.434, 3.555], [2.552, 4.048, 4.401]], "Se": [[2.078, 2.973, 7.595], [10.654, 11.034, 8.449], [1.758, 7.621, 12.954], [2.4, 7.154, 7.203], [13.963, 9.861, 7.586], [9.794, 1.066, 8.615], [2.944, 11.449, 13.092], [7.59, 4.877, 1.995], [0.821, 13.611, 0.823], [13.818, 12.499, 11.169], [10.264, 3.85, 10.997], [9.98, 12.35, 11.573], [8.432, 9.189, 10.057]], "Te": [[6.298, 5.837, 11.735], [12.809, 7.33, 0.847], [1.945, 3.795, 1.609], [0.588, 12.058, 4.337], [9.009, 6.322, 12.47], [7.769, 13.939, 2.748], [6.428, 12.116, 12.993], [11.613, 8.917, 12.958], [3.111, 0.072, 10.275], [10.545, 6.244, 2.148], [6.396, 7.057, 7.588], [13.514, 4.62, 12.966], [6.695, 12.625, 8.813], [13.858, 6.084, 4.915], [0.129, 9.657, 2.925], [6.059, 10.677, 1.686], [11.71, 1.068, 13.838], [12.445, 4.422, 3.17], [7.584, 11.264, 5.925], [13.953, 0.023, 7.806], [8.883, 3.709, 5.802], [4.158, 0.436, 0.57], [0.589, 1.901, 4.019], [13.403, 4.328, 8.87], [6.056, 2.598, 8.772], [5.873, 9.217, 4.49], [12.801, 1.827, 6.087], [2.541, 8.59, 2.15], [4.282, 4.402, 0.385], [8.971, 8.818, 13.95], [9.563, 1.981, 3.246], [3.44, 5.259, 10.482], [11.408, 11.606, 1.328], [1.84, 11.269, 8.327], [10.651, 13.594, 4.993], [5.018, 2.55, 4.377], [5.627, 8.295, 0.21], [8.569, 5.425, 8.145], [7.797, 2.125, 12.994], [0.713, 2.562, 11.484], [3.511, 10.622, 6.129], [4.438, 12.859, 4.721], [0.473, 8.377, 10.845], [12.101, 6.076, 7.052], [4.115, 6.903, 3.823], [4.365, 9.426, 10.193], [8.326, 7.81, 4.133], [11.359, 9.462, 4.951]]}}, "run_times": ["a learned potential's quench at 0.5 K/ps in LAMMPS, 4 melts to a run, 4 runs (399 to 402 atoms): 7,557 to 7,619 s each on 4 vCPUs (Intel Xeon).", "a learned potential's quench of 6 small cells in LAMMPS (80 atoms): 214 s on 4 vCPUs (AMD EPYC).", "r²SCAN-D3 relaxation, 6 runs (80 to 83 atoms): 333 to 869 s each on 16 vCPUs (Intel Xeon).", "r²SCAN-D3 single point, 6 runs (80 to 83 atoms): 19 to 39 s each on 16 vCPUs (AMD EPYC, Intel Xeon).", "HSE06 single point, 6 runs (80 to 83 atoms): 228 to 592 s each on 16 vCPUs (AMD EPYC)."]}